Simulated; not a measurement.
{"formula": "Ca3Cu2Au9", "space_group": "Immm", "property": "Bader charges", "method": {"name": "r²SCAN, with Bader's analysis of the density", "program": "our DFT code", "known_error": "In our tests on over 100 crystals, our DFT code's and VASP's mean charges of an element differed by 0.01 e in the median, and by about 0.3 e at most, in perchlorates, where our DFT code's match a calculation with all the electrons."}, "notes": ["Sites are numbered by element in the order of the structure's list, and are given only where an element's atoms differ by 0.05 e or more.", "A Bader charge is not an oxidation state: in a salt it's usually smaller, and in an alloy it also counts how the atoms share the space.", "Our own script averages the atoms' charges, and gives any maximum of the density on a bond between two like atoms of a non-metal or metalloid to those atoms.", "Electrons between the atoms, as in an electride, count as an atom's unless the density has a maximum there.", "The values leave out spin–orbit coupling."], "values": {"mean_charges_e": {"Ca": 1.49, "Cu": 0.23, "Au": -0.55}, "charges_of_unlike_sites_e": {"Au1": -0.5, "Au2": -0.48, "Au3": -0.62}, "mean_basin_volumes_Å3": {"Ca": 13.6, "Cu": 13.4, "Au": 23.8}}, "structure": {"cell": {"a": 4.256, "b": 10.492, "c": 12.632}, "sites": [["Ca", "2a", 0, 0, 0], ["Ca", "4i", 0, 0, 0.3062], ["Cu", "4h", 0, 0.1991, 0.5], ["Au", "2d", 0.5, 0, 0.5], ["Au", "8l", 0, 0.2855, 0.1219], ["Au", "8l", 0, 0.3719, 0.34]], "relaxed_in": "r²SCAN", "starting_structure": "a calculated one from the Alexandria database"}, "ground_state": {"method": "r²SCAN", "program": "our DFT code", "energy_above_hull_meV_per_atom": 43, "magnetic_order": "none"}, "run_times": {"this_property": ["Our DFT code, r²SCAN single point with Bader charges (14 atoms, 324 k-points): 24 s on 16 vCPUs (Intel Xeon)."]}}